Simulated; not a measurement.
{"formula": "Zr2Ir5AlB2", "space_group": "P4/mbm", "property": "Bader charges", "method": {"name": "r²SCAN, with Bader's analysis of the density", "program": "our DFT code", "known_error": "In our tests on over 100 crystals, our DFT code's and VASP's mean charges of an element differed by 0.01 e in the median, and by about 0.3 e at most, in perchlorates, where our DFT code's match a calculation with all the electrons."}, "notes": ["Sites are numbered by element in the order of the structure's list, and are given only where an element's atoms differ by 0.05 e or more.", "A Bader charge is not an oxidation state: in a salt it's usually smaller, and in an alloy it also counts how the atoms share the space.", "Our own script averages the atoms' charges, and gives any maximum of the density on a bond between two like atoms of a non-metal or metalloid to those atoms.", "Electrons between the atoms, as in an electride, count as an atom's unless the density has a maximum there.", "The values leave out spin–orbit coupling."], "values": {"mean_charges_e": {"Zr": 1.88, "Ir": -1.17, "Al": 2.12, "B": -0.02}, "charges_of_unlike_sites_e": {"Ir1": -0.78, "Ir2": -1.26}, "mean_basin_volumes_Å3": {"Zr": 11.7, "Ir": 19.0, "Al": 5.1, "B": 6.9}}, "structure": {"cell": {"a": 9.231, "c": 3.217}, "sites": [["Zr", "4g", 0.1766, 0.6766, 0], ["Ir", "2c", 0, 0.5, 0.5], ["Ir", "8j", 0.07, 0.2162, 0.5], ["Al", "2a", 0, 0, 0], ["B", "4g", 0.3775, 0.8775, 0]], "relaxed_in": "r²SCAN", "starting_structure": "a calculated one from the Alexandria database"}, "ground_state": {"method": "r²SCAN", "program": "our DFT code", "energy_above_hull_meV_per_atom": 53, "magnetic_order": "none"}, "run_times": {"this_property": ["Our DFT code, r²SCAN single point with Bader charges (20 atoms, 324 k-points): 33 s on 16 vCPUs (Intel Xeon)."]}}